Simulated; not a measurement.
{"formula": "Ag2WO4", "space_group": "Pnnm", "property": "the optical frequencies, with the atoms that move in each", "method": {"name": "lattice dynamics at Γ, starting from the crystal as relaxed in BEEF-vdW", "program": "VASP 6.6.1", "run_in": "BEEF-vdW", "as_run": ["VASP calculated the vibrations at Γ from displacements in BEEF-vdW, for the relaxed crystal."], "in_general": "The harmonic frequencies at the zone centre of the primitive cell are calculated in the ground state's own method and magnetic order, for a metal or an insulator. They leave out the longitudinal shift, anharmonicity and the rest of the zone, so they can't show that a crystal is stable. Against 15 or more crystals' measurements, r²SCAN's and HSE06's highest frequency was typically 2 or 3% off, more if soft. Our DFT code gives the force constants, or VASP the forces on displaced atoms, from which our own scripts take them. The scripts impose the crystal's symmetry and the acoustic sum rule, and find the modes."}, "notes": ["VASP calculated the vibrations at Γ from displacements in BEEF-vdW, for the relaxed crystal."], "caution": "Some of these results are doubtful; see the notes after them.", "values": {"lowest_optical_vibration_at_Γ_in_cm⁻¹": -23, "highest_vibration_at_Γ_without_the_longitudinal_shift_in_cm⁻¹": 857}, "structure": {"cell": {"a": 6.15, "b": 10.435, "c": 13.04}, "sites": [["Ag", "2a", 0, 0, 0], ["Ag", "2c", 0, 0.5, 0], ["Ag", "4e", 0, 0, 0.296], ["Ag", "8h", 0.0082, 0.2444, 0.1546], ["W", "4f", 0, 0.5, 0.3617], ["W", "4g", 0.4898, 0.7319, 0], ["O", "4g", 0.2834, 0.3774, 0], ["O", "4g", 0.341, 0.9142, 0], ["O", "8h", 0.1704, 0.6483, 0.3946], ["O", "8h", 0.1743, 0.1756, 0.3937], ["O", "8h", 0.1885, 0.4247, 0.2759]], "relaxed_in": "BEEF-vdW", "starting_structure": "a calculated one from the Materials Project"}, "notes_on_the_results": {"notes": ["Optical vibrations at Γ in cm⁻¹, each with the element that has the largest share of its kinetic energy: 23i (45% Ag), 7 (54% Ag), 13 (67% Ag), 24 (79% Ag), 27 (63% Ag), 27 (87% Ag), 27 (37% Ag), 29 (90% Ag), 30 (59% Ag), 33 (91% Ag), 35 (99% Ag), 35 (96% Ag), 36 (72% Ag), 36 (86% Ag), 37 (80% Ag), 38 (94% Ag), 40 (99% Ag), 40 (66% Ag), 41 (97% Ag), 44 (79% Ag), 44 (58% Ag), 44 (99% Ag), 44 (53% Ag), 47 (98% Ag), 47 (89% Ag), 49 (68% Ag), 49 (90% Ag), 51 (87% Ag), 51 (89% Ag), 55 (87% Ag), 56 (80% Ag), 56 (83% Ag), 56 (96% Ag), 58 (73% Ag), 58 (53% Ag), 59 (65% Ag), 64 (80% Ag), 64 (82% Ag), 67 (67% Ag), 69 (95% Ag), 69 (67% Ag), 70 (54% W), 74 (94% Ag), 81 (38% O), 87 (49% Ag), 94 (37% O), 94 (54% Ag), 100 (87% Ag), 101 (71% W), 102 (83% Ag), 103 (73% W), 103 (59% Ag), 106 (65% Ag), 108 (68% W), 111 (67% W), 112 (77% Ag), 113 (41% O), 114 (73% Ag), 120 (41% Ag), 130 (57% O), 132 (62% O), 139 (53% Ag), 141 (55% Ag), 148 (89% O), 152 (91% O), 155 (43% Ag), 157 (72% O), 157 (49% Ag), 158 (67% O), 169 (58% O), 171 (72% W), 171 (74% W), 173 (42% W), 177 (44% W), 178 (78% O), 184 (50% W), 186 (51% W), 189 (90% O), 192 (91% O), 192 (73% O), 198 (80% O), 201 (44% Ag), 202 (49% W), 202 (81% O), 205 (60% O), 209 (88% O), 210 (89% O), 234 (94% O), 236 (97% O), 236 (97% O), 251 (94% O), 260 (84% O), 265 (88% O), 291 (94% O), 292 (97% O), 293 (97% O), 294 (82% O), 298 (96% O), 300 (96% O), 303 (84% O), 303 (96% O), 306 (88% O), 312 (90% O), 313 (91% O), 313 (87% O), 315 (90% O), 317 (93% O), 319 (96% O), 323 (95% O), 325 (89% O), 340 (92% O), 345 (91% O), 351 (92% O), 351 (99% O), 352 (91% O), 355 (92% O), 361 (99% O), 362 (93% O), 362 (93% O), 365 (93% O), 365 (95% O), 368 (94% O), 378 (94% O), 389 (99% O), 394 (97% O), 407 (97% O), 410 (96% O), 439 (99% O), 439 (99% O), 444 (100% O), 445 (100% O), 474 (99% O), 475 (99% O), 531 (95% O), 535 (95% O), 537 (97% O), 549 (97% O), 563 (94% O), 566 (94% O), 605 (96% O), 611 (94% O), 637 (96% O), 640 (95% O), 643 (95% O), 670 (96% O), 711 (91% O), 714 (91% O), 721 (92% O), 740 (91% O), 745 (92% O), 748 (92% O), 749 (91% O), 751 (92% O), 753 (91% O), 767 (90% O), 768 (91% O), 769 (90% O), 831 (97% O), 835 (98% O), 838 (97% O), 844 (97% O), 851 (97% O), 852 (97% O), 856 (96% O), 857 (96% O). In a polar crystal these are the transverse frequencies.", "An imaginary frequency means that in BEEF-vdW the crystal would distort along that vibration. Moving the atoms along the vibration at 23i cm⁻¹ would lower the space group to P2_1/c.", "By site, the lowest vibration's kinetic energy is 39% Ag3, 16% W2, 16% O5 and 11% W1.", "With an imaginary vibration, no element's frequency in step with its copies is given, nor the root mean square of all."], "on_the_method": {"caveats": ["An imaginary frequency means that in BEEF-vdW the crystal would distort along that vibration."]}}, "run_times": {"this_calculation": ["VASP, BEEF-vdW forces in one displaced cell for Γ phonons, 90 runs (56 atoms, 24 k-points): 42 to 96 min each on 16 vCPUs, summing to 101 h."]}}